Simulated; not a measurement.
{"material": "amorphous C₄₈H₂₇Si₂₅ at 2.115 g/cm³", "nominal_atomic_percent": {"C": 48.0, "H": 27.0, "Si": 25.0}, "how_its_cells_were_made": "Learned potentials (NEPs) cooled 6 melts of about 124 atoms (starting temperature 3500 to 4000 K) at 7.6 to 8.8 K/ps, at the stated density. Of several coolings of each, the amorphous one of lowest energy was annealed by the learned potential PET-MAD. The amorphous ones were 1 from NEP89 and 5 from the NEP fitted to PBEsol. VASP, in r²SCAN+rVV10 without spin, then relaxed each glass's atoms at 0 K. Springs hindered gas molecules from forming while it was hot. The density is an input. So fast a quench leaves far more dangling bonds than a real film has, and the composition may really crystallise or unmix.", "cell": "Number 5 of 6. One cell's values scatter about the glass's.", "atoms_in_the_cell": {"C": 60, "H": 34, "Si": 31}, "structure": {"method": "A learned potential's quench, last relaxed in r²SCAN+rVV10 by our DFT code.", "cubic_cell_side_angstrom": 10.847, "positions_angstrom": {"C": [[3.1, 0.64, 7.84], [2.24, 1.08, 0.62], [9.97, 10.16, 4.89], [0.52, 2.82, 3.94], [6.15, 8.3, 0.47], [2.59, 7.83, 2.19], [9.72, 7.76, 8.98], [3.89, 0.41, 2.51], [6.3, 1.13, 6.67], [9.14, 7.43, 5.97], [9.02, 2.94, 8.97], [10.61, 0.35, 3.85], [6.67, 1.3, 0.06], [10.6, 2.62, 0.19], [10.55, 6.63, 1.27], [4.66, 7.39, 6.19], [8.38, 0.18, 8.88], [4.66, 9.22, 9.21], [3.31, 1.84, 2.78], [7.07, 9.0, 7.31], [8.41, 7.39, 9.67], [10.42, 4.98, 9.57], [1.8, 9.95, 3.82], [2.69, 5.32, 4.46], [10.17, 0.33, 6.11], [9.39, 7.4, 1.92], [7.18, 1.35, 5.42], [1.07, 3.14, 7.79], [6.92, 8.8, 4.21], [5.49, 10.53, 9.35], [5.48, 8.06, 9.89], [10.11, 1.83, 3.84], [3.04, 10.75, 1.31], [9.84, 1.4, 0.49], [0.87, 0.43, 6.06], [4.39, 10.02, 5.76], [2.18, 5.07, 2.99], [2.5, 2.34, 1.53], [1.58, 7.83, 6.08], [4.01, 4.73, 7.23], [0.08, 7.29, 3.87], [9.41, 4.67, 7.09], [0.0, 5.25, 6.87], [1.19, 0.35, 4.43], [10.49, 3.58, 1.29], [3.15, 2.34, 5.7], [9.62, 7.7, 3.22], [6.78, 6.04, 7.92], [0.48, 10.56, 8.97], [3.61, 8.0, 3.4], [8.9, 3.45, 6.39], [9.14, 4.47, 8.68], [6.5, 9.73, 0.67], [6.67, 5.35, 5.3], [7.88, 5.36, 0.42], [1.09, 4.22, 6.93], [0.43, 9.49, 0.67], [2.04, 8.41, 7.45], [1.6, 7.64, 8.77], [6.21, 10.73, 10.65]], "H": [[6.74, 2.12, 4.77], [2.45, 7.27, 9.34], [3.14, 3.01, 0.94], [2.75, 1.33, 10.53], [3.7, 9.35, 9.73], [7.96, 2.66, 2.22], [3.03, 5.15, 2.3], [4.32, 3.81, 7.73], [4.84, 0.55, 9.26], [8.82, 2.47, 7.99], [4.12, 2.53, 3.0], [6.78, 4.28, 5.09], [8.36, 10.15, 9.55], [4.94, 0.5, 2.21], [4.85, 7.16, 9.96], [7.31, 4.67, 1.04], [6.73, 1.5, 1.13], [0.07, 7.19, 0.4], [10.31, 9.27, 1.15], [7.84, 3.38, 6.65], [7.18, 0.45, 4.78], [10.62, 10.79, 2.84], [5.96, 2.02, 10.48], [6.53, 5.86, 4.34], [3.24, 0.86, 8.89], [0.32, 3.7, 4.57], [3.51, 5.36, 7.98], [3.7, 10.28, 0.58], [7.04, 9.99, 1.58], [4.56, 7.53, 3.15], [6.67, 9.69, 3.62], [5.46, 7.97, 1.26], [6.67, 7.94, 3.59], [3.12, 7.53, 1.27]], "Si": [[3.14, 7.05, 5.0], [3.64, 9.83, 3.97], [0.52, 0.36, 10.81], [9.4, 2.28, 2.16], [1.18, 6.62, 2.53], [0.35, 8.8, 9.71], [6.83, 7.74, 8.65], [10.84, 3.22, 9.27], [5.89, 8.79, 5.78], [7.83, 5.57, 9.38], [6.8, 10.74, 7.96], [4.41, 0.97, 6.45], [1.94, 1.79, 6.97], [1.23, 3.54, 2.37], [2.79, 4.2, 5.89], [8.75, 8.67, 4.55], [9.83, 5.13, 0.48], [7.9, 7.27, 0.63], [0.15, 6.4, 8.54], [9.1, 1.87, 5.49], [8.39, 1.56, 10.07], [9.01, 8.56, 7.39], [3.92, 8.76, 7.3], [1.69, 10.28, 7.57], [2.16, 1.89, 4.25], [1.82, 9.49, 1.94], [8.06, 5.94, 6.45], [0.06, 6.7, 5.68], [9.83, 10.61, 7.85], [0.74, 8.86, 4.76], [5.43, 5.78, 6.67]]}}, "density": {"method": "It's an input.", "g_per_cm3": 2.12}, "pressure": {"method": "The static pressure at that density, in r²SCAN+rVV10 by our DFT code.", "known_error": "It was within 1.5 GPa of VASP's in 19 films. It depends on the quench, and isn't a prediction of a deposited film's stress.", "gpa": -0.8}, "thermal_conductivity": {"method": "Calculated by the harmonic theory of Allen and Feldman, in r²SCAN+rVV10 without spin, by our plane-wave PAW DFT code. That relaxed the cell's atoms again at its volume, to 0.003 eV/Å, and found its force constants by perturbation theory, at 500 eV and the k-point (¼, ¼, ¼). They were interpolated to 4×4×4 wavevectors. The long-ranged forces of the Born charges are left out in this cell, where the filled and empty levels at that k-point, which may be a defect's, lie within 0.5 eV, and the levels there are smeared by 0.05 eV. A mode's diffusivity sums its couplings to the others by the heat flux, and we gave that sum's delta function a Gaussian's standard deviation of 1.9 meV, which is four spacings of the lower half of the modes. The modes have Bose–Einstein statistics, and the structure is frozen at every temperature. Anharmonicity, the long free paths of sound waves, any electrons' heat and a film's interfaces are left out.", "known_error": "It failed its check, and can read far too low. For 17 films of silicon nitride, silicon and carbon at room temperature, it gave a median 0.7 of the measured value, and 0.4 to 1.0 for eight in ten. It told them apart no better than one constant does. Hydrogenated silicon came out at a third of the measured value, and a bulk diamond-like carbon at under a tenth. Three carbon films read 0.8 to 1.5 at room temperature, and 0.4 to 0.9 at 100 K.", "cautions": ["Some of these results are doubtful; see the notes after them."], "at_300_k_w_per_m_k": 0.764, "along_x_y_and_z_at_300_k_w_per_m_k": [0.674, 0.894, 0.723], "by_temperature_w_per_m_k": {"100 K": 0.32, "150 K": 0.489, "200 K": 0.612, "250 K": 0.7, "300 K": 0.764, "400 K": 0.845, "500 K": 0.891, "600 K": 0.92}, "notes_on_the_results": {"cautions": ["In this cell, halving or doubling the Gaussian changes the value at 100 K by 17%."]}}, "run_times": ["r²SCAN+rVV10 relaxation, perturbation theory and Allen–Feldman sums in our DFT code (125 atoms): 605 s on 16 vCPUs (AMD EPYC)."]}